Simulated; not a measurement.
{"material": "amorphous Ge₂₀S₆₈Te₁₂", "family": "infrared chalcogenide glasses", "design": {"base": "S", "second": "Te", "second_percent": 12, "third": "Ge", "third_percent": 20, "fourth": null, "fourth_percent": 0}, "nominal_atomic_percent": {"Ge": 20.0, "S": 68.0, "Te": 12.0}, "method": "One cell of this glass, which learned potentials quenched from the melt and DFT then relaxed. One cell's values scatter about the glass's. The melts were cooled under a load, which was chosen to bring six trial glasses near their measured densities. So fast a quench leaves more disorder than a real glass has, and the composition may really crystallise or unmix. VASP then calculated the cells in r²SCAN+rVV10 at one k-point, without spin. A cell counts as relaxed if no force is over 0.15 eV/Å. A learned potential proposes how the ions follow a strain or a field, and directions in which it slides are pinned. That can leave one cell's modulus a fifth too high. The moduli are Voigt's averages, an upper bound. Neighbours are counted within 0.4 Å of the sum of their covalent radii but not across four-membered rings, and their means are over the atoms. The mean bond length averages each kind of bond's median. The formation energy is from the elements' crystals and molecules, whose runs had their own cutoff and k-meshes, with no correction. The electrons' responses are plain r²SCAN's. The spectrum is of independent electrons on a finer mesh, with the empty bands raised by HSE06's shift. Tauc's line is fitted where α is 100,000 to 400,000 per cm. The index is at 1550 nm, from that spectrum alone. The index leaves out the defects' absorption, below the Tauc gap or under 0.25 eV in r²SCAN. A nearly gapless cell's index can be a fifth from the others'.", "check_against_measurements": {"summary": "Against measurements on chalcogenide films and glasses, this method's mean error, and its root-mean-square error in a change, were: density 3% low and 4% (32 cases, and 1 with no value); Young's modulus 14% low and 20% (32 cases); index 7% high and 11% (18 cases); dielectric constant κ 4% high and 24% (8 cases, and 2 with no value); Tauc gap 22% low and 29% (27 cases). Over amorphous materials of all sorts, they were 1% high and 2% for 50 bond lengths, and 1% high and 13% for 53 coordination numbers. Between like materials the Tauc gap did no better than predicting no change. There were too few cases to judge dielectric constant κ. No formation energy or thermal conductivity was compared.", "properties": {"density": {"bar": "met", "least_change_taken_as_resolved": "10%"}, "Young's modulus": {"bar": "missed, with an error in a change of 20%, against a bar of 13% and 44% for predicting no change", "least_change_taken_as_resolved": "22%"}, "refractive index": {"bar": "missed, with an error in a change of 11%, against a bar of 3.5% and 22% for predicting no change", "least_change_taken_as_resolved": "13%"}, "mean bond length": {"bar": "missed, with an error in a change of 2.7% among films, against a bar of 2% and 22% for predicting no change", "least_change_taken_as_resolved": "4%"}, "mean coordination number": {"bar": "missed, with an error in a change of 13% (15% among films), against a bar of 10% and 69% for predicting no change", "least_change_taken_as_resolved": "17%"}}, "failed": {"Tauc gap, between like materials": "an error in a change of 29%, against a bar of 9% and 24% for predicting no change"}}, "atoms_in_the_cell": {"Ge": 20, "S": 68, "Te": 12}, "density_g_per_cm3": 3.097, "youngs_modulus_gpa": 16.999, "mean_coordination": 2.42, "mean_bond_length_angstrom": 2.257, "formation_energy_ev_per_atom": -0.126, "bulk_modulus_gpa": 11.246, "shear_modulus_gpa": 6.81, "failures": [], "structure_from_the_learned_potential": {"cubic_cell_side_angstrom": 14.068, "positions_angstrom": {"Ge": [[2.21, 2.931, 0.079], [11.846, 5.072, 3.484], [13.818, 12.179, 7.723], [0.307, 5.778, 5.453], [11.472, 0.53, 7.403], [13.261, 8.979, 9.065], [4.167, 0.588, 1.698], [8.451, 2.003, 6.35], [2.379, 11.483, 2.793], [6.397, 1.565, 3.394], [12.676, 0.366, 13.488], [9.69, 12.87, 13.205], [8.412, 4.403, 3.78], [1.292, 8.878, 11.791], [13.222, 2.37, 1.894], [5.188, 3.672, 9.289], [11.96, 7.951, 11.946], [2.423, 12.901, 5.803], [13.9, 3.264, 7.969], [2.933, 1.747, 7.714]], "S": [[8.702, 4.189, 11.927], [9.385, 12.037, 2.499], [1.03, 6.0, 3.33], [12.905, 0.208, 1.622], [9.882, 5.762, 2.754], [8.919, 7.176, 13.222], [4.87, 1.687, 10.297], [6.475, 5.472, 3.848], [11.083, 13.122, 9.059], [1.387, 7.049, 6.854], [1.359, 2.638, 2.144], [13.04, 12.91, 9.674], [5.347, 8.355, 1.156], [9.211, 5.148, 13.66], [1.98, 12.127, 7.844], [3.989, 1.595, 13.78], [4.369, 5.201, 1.113], [13.137, 13.698, 6.232], [2.651, 5.113, 13.95], [3.214, 8.094, 12.472], [0.942, 12.138, 4.345], [9.851, 9.942, 6.363], [6.873, 3.343, 12.263], [4.617, 5.269, 10.706], [1.501, 9.636, 1.886], [8.346, 11.039, 12.956], [9.039, 0.383, 11.797], [9.809, 0.304, 5.943], [11.167, 11.802, 3.565], [6.456, 1.394, 5.604], [1.086, 1.736, 8.973], [4.243, 10.742, 3.861], [5.65, 6.468, 0.25], [1.143, 10.988, 12.569], [10.861, 6.439, 10.662], [13.386, 6.055, 2.15], [11.351, 2.155, 13.16], [0.623, 0.532, 12.443], [6.142, 13.75, 2.188], [9.605, 8.366, 7.638], [2.494, 1.029, 5.668], [14.047, 5.086, 9.323], [1.328, 8.817, 9.563], [4.502, 12.372, 5.092], [4.305, 2.296, 3.14], [4.445, 0.441, 8.715], [2.635, 13.079, 1.277], [8.129, 2.62, 2.48], [8.114, 2.105, 8.558], [3.856, 3.744, 7.49], [12.083, 9.819, 10.756], [7.379, 4.016, 8.757], [13.023, 10.13, 7.182], [13.966, 7.347, 12.662], [11.749, 2.639, 8.149], [12.44, 3.569, 0.168], [7.279, 11.41, 11.241], [9.292, 3.993, 5.781], [12.185, 6.198, 5.388], [7.557, 11.266, 8.028], [11.849, 12.478, 12.802], [0.642, 3.615, 5.931], [13.699, 10.28, 1.321], [10.667, 8.095, 13.774], [9.47, 13.651, 1.261], [0.99, 2.538, 12.306], [7.851, 10.452, 6.19], [12.074, 2.874, 3.739]], "Te": [[12.142, 6.445, 8.655], [6.389, 6.959, 10.205], [8.482, 9.607, 9.685], [2.74, 8.604, 5.365], [7.426, 8.911, 2.172], [4.865, 9.73, 11.61], [7.172, 7.649, 4.664], [12.104, 9.649, 3.089], [4.236, 9.451, 7.46], [5.773, 7.165, 7.52], [3.077, 11.96, 11.531], [7.239, 1.144, 13.262]]}}, "structure_relaxed_by_dft": {"cubic_cell_side_angstrom": 14.042, "positions_angstrom": {"Ge": [[2.192, 3.062, 0.08], [11.769, 5.018, 3.531], [13.806, 12.12, 7.69], [0.234, 5.774, 5.481], [11.469, 0.505, 7.406], [13.198, 9.039, 9.1], [4.162, 0.652, 1.622], [8.425, 1.954, 6.389], [2.442, 11.483, 2.63], [6.391, 1.55, 3.391], [12.731, 0.373, 13.467], [9.749, 12.818, 13.219], [8.348, 4.392, 3.84], [1.305, 8.995, 11.81], [13.206, 2.377, 1.917], [5.22, 3.603, 9.319], [11.946, 7.938, 11.987], [2.431, 12.872, 5.675], [13.878, 3.26, 7.972], [2.943, 1.691, 7.708]], "S": [[8.802, 4.11, 11.945], [9.436, 11.931, 2.507], [0.972, 6.085, 3.371], [12.952, 0.202, 1.637], [9.806, 5.764, 2.812], [8.921, 7.137, 13.244], [4.867, 1.596, 10.297], [6.372, 5.389, 3.925], [11.127, 13.078, 9.092], [1.219, 7.063, 6.956], [1.361, 2.724, 2.161], [13.084, 12.857, 9.673], [5.559, 8.33, 0.765], [9.245, 5.108, 13.665], [1.998, 12.029, 7.698], [4.005, 1.777, 13.728], [4.193, 5.403, 1.261], [13.127, 13.649, 6.207], [2.569, 5.282, 14.008], [3.252, 8.186, 12.346], [0.969, 12.212, 4.142], [9.728, 9.903, 6.238], [6.966, 3.267, 12.23], [4.545, 5.165, 10.732], [1.566, 9.612, 1.746], [8.524, 10.93, 12.902], [9.062, 0.317, 11.765], [9.782, 0.243, 5.975], [11.228, 11.739, 3.546], [6.445, 1.333, 5.599], [1.086, 1.732, 8.975], [4.245, 10.728, 3.766], [5.678, 6.324, 0.223], [1.119, 11.135, 12.526], [10.865, 6.374, 10.744], [13.308, 5.984, 2.183], [11.362, 2.124, 13.132], [0.696, 0.608, 12.433], [6.14, 13.767, 2.087], [9.489, 8.333, 7.545], [2.508, 1.037, 5.636], [14.0, 5.074, 9.349], [1.294, 8.963, 9.551], [4.513, 12.38, 4.955], [4.3, 2.291, 3.148], [4.421, 0.351, 8.724], [2.71, 13.074, 1.088], [8.145, 2.603, 2.52], [8.097, 2.039, 8.598], [3.921, 3.669, 7.483], [11.956, 9.805, 10.776], [7.411, 3.978, 8.803], [12.858, 10.127, 7.189], [13.994, 7.366, 12.608], [11.729, 2.623, 8.144], [12.399, 3.567, 0.202], [7.329, 11.411, 11.318], [9.266, 3.95, 5.827], [12.084, 6.132, 5.443], [7.481, 11.243, 8.002], [11.92, 12.439, 12.814], [0.659, 3.617, 5.934], [13.71, 10.18, 1.2], [10.657, 8.03, 13.829], [9.467, 13.589, 1.305], [0.942, 2.627, 12.294], [7.737, 10.466, 6.146], [12.032, 2.821, 3.777]], "Te": [[12.114, 6.471, 8.719], [6.26, 6.893, 10.182], [8.462, 9.57, 9.579], [2.499, 8.601, 5.458], [7.503, 8.73, 2.133], [4.867, 10.129, 11.918], [6.883, 7.675, 4.609], [12.147, 9.596, 2.974], [4.203, 9.34, 7.417], [5.693, 7.004, 7.528], [2.899, 11.936, 11.131], [7.358, 1.142, 13.314]]}}, "run_times": ["melt and quench on a learned NEP in LAMMPS, and an anneal on PET-MAD-S 1.6, 6 runs (100 atoms): 1,073 to 1,387 s each on 4 vCPUs (AMD EPYC).", "r²SCAN+rVV10 relaxation in VASP, 6 runs (100 atoms): 364 to 1,328 s each on 16 vCPUs (AMD EPYC).", "r²SCAN response to a field in VASP, 4 runs (100 atoms): 2,244 to 4,289 s each on 16 vCPUs (AMD EPYC, Intel Xeon).", "r²SCAN+rVV10 force constants in VASP, 4 runs (100 atoms): 827 to 1,021 s each on 16 vCPUs (AMD EPYC).", "r²SCAN+rVV10 elastic constants in VASP, 6 runs (100 atoms): 718 to 1,726 s each on 16 vCPUs (AMD EPYC, Intel Xeon).", "HSE06 levels in VASP, 4 runs (100 atoms): 184 to 259 s each on 16 vCPUs (AMD EPYC, Intel Xeon).", "r²SCAN optical spectrum in VASP, 4 runs (100 atoms): 576 to 888 s each on 16 vCPUs (AMD EPYC, Intel Xeon)."]}